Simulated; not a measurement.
{"formula": "LaP", "space_group": "Fm-3m", "property": "band gap", "method": {"name": "HSE06, without phonons or spin–orbit coupling, but for the values that name the coupling", "program": "dft"}, "notes": ["The change that spin–orbit coupling makes to the gap is from HSE06 made self-consistent with it."], "caution": "The crystal's structure or ground state is in some doubt; see the notes after the results.", "values": {"band_gap_eV": 0.12, "gap_type": "indirect", "valence_top_at": "Γ", "conduction_bottom_at": "X", "least_direct_gap_eV": 0.49, "least_direct_gap_at": "X", "band_gap_with_spin_orbit_eV": 0.07, "least_direct_gap_with_spin_orbit_eV": 0.38}, "structure": {"cell": {"a": 6.05}, "sites": [["La", "4a", 0, 0, 0], ["P", "4b", 0.5, 0.5, 0.5]], "relaxed_in": "r²SCAN+rVV10", "starting_structure": "a measured one from the Crystallography Open Database"}, "ground_state": {"method": "r²SCAN+rVV10", "program": "dft", "energy_above_hull_meV_per_atom": 0, "band_gap_eV": 0.0, "magnetic_order": "none"}, "notes_on_the_results": {"notes": ["The remaining notes are on the crystal's structure and ground state.", "The ground state's bands, in r²SCAN+rVV10, touch or overlap only slightly, and that functional can close a real gap."], "on_the_method": {"known_error": "In our tests on 27 semiconductors to which it gave under 1 eV, HSE06 missed the measured gap by 0.2 eV on average."}}, "run_times": {"this_property": ["HSE06 single point with band energies, 4 runs (2 atoms, 7×7×7 k-mesh): from 15 s (bands at 4 k-points) to 65 s (bands at 6 k-points) on 16 vCPUs, summing to 2.2 min.", "r²SCAN+SOC single point with band energies (2 atoms, 8×8×8 k-mesh, with a search for the band edges): 10 s on 4 vCPUs (Intel Xeon).", "HSE06+SOC single point with band energies, 3 runs (2 atoms, 7×7×7 k-mesh): from 33 s (bands at 1 k-point) to 84 s (bands at 3 k-points) on 16 vCPUs, summing to 3.4 min.", "r²SCAN single point, 2 runs (2 atoms): 1 s (6×6×6 k-mesh) and 3 s (16×16×16 k-mesh) on 4 vCPUs.", "r²SCAN single point with band energies, 3 runs (2 atoms, 9×9×9 k-mesh): from 2 s (bands at 13 k-points) to 3 s (bands at 132 k-points) on 4 vCPUs (Intel Xeon), summing to 7 s.", "Together these used 90 vCPU-minutes."]}}